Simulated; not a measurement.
{"formula": "CsRbSe", "space_group": "Pnma", "property": "electric field gradients and quadrupole couplings", "method": {"name": "r²SCAN+rVV10", "program": "dft", "known_error": "In our tests on 74 crystals, 83 quadrupole couplings of various elements lay typically 10% from the measured ones, and within 25% four times in five, though small ones can be far off."}, "notes": ["The gradients are for atoms at rest. Vzz is the tensor's principal value of largest size. A coupling is the size of eQVzz/h, for the isotope's tabulated quadrupole moment Q (Stone, IAEA, INDC(NDS)-0833, 2021).", "The remaining notes are on the crystal's structure and ground state.", "The gap in r²SCAN+rVV10 is typically 20 to 30% too narrow, by our tests."], "values": {"sites": {"Cs": {"Vzz_1e21_V_per_m2": 4.83, "asymmetry": 0.43, "isotope": "133Cs", "quadrupole_coupling_size_MHz": 0.4, "highest_NQR_line_MHz": 0.084}, "Rb": {"Vzz_1e21_V_per_m2": -2.33, "asymmetry": 0.69, "Vzz_axis": "at 24° to its shortest bond (to Se)", "isotope": "87Rb", "quadrupole_coupling_size_MHz": 7.52, "highest_NQR_line_MHz": 4.04}, "Se": {"Vzz_1e21_V_per_m2": 0.68, "asymmetry": 0.49}}}, "structure": {"cell": {"a": 8.696, "b": 5.418, "c": 10.205}, "sites": [["Cs", "4c", 0.0222, 0.25, 0.1843], ["Rb", "4c", 0.1525, 0.25, 0.5762], ["Se", "4c", 0.261, 0.25, 0.8933]], "relaxed_in": "r²SCAN+rVV10", "starting_structure": "a calculated one from the Alexandria database"}, "ground_state": {"method": "r²SCAN+rVV10", "program": "dft", "energy_above_hull_meV_per_atom": 0, "magnetic_order": "none"}, "run_times": {"this_property": ["r²SCAN+rVV10 single point with electric field gradients (12 atoms, 90 k-points): 42 s on 4 vCPUs (Intel Xeon)."]}}